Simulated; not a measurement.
{"formula": "Zr5Sn3Ge", "space_group": "P6_3/mcm", "property": "electric field gradients and quadrupole couplings", "method": {"name": "r²SCAN", "program": "dft", "known_error": "In our tests on 74 crystals, 83 quadrupole couplings of various elements lay typically 10% from the measured ones, and within 25% four times in five, though small ones can be far off."}, "notes": ["The gradients are for atoms at rest. Vzz is the tensor's principal value of largest size. A coupling is the size of eQVzz/h, for the isotope's tabulated quadrupole moment Q (Stone, IAEA, INDC(NDS)-0833, 2021). A site's number counts its element's sites in the structure's order.", "Spin–orbit coupling is left out, which can move the gradients at and beside Sn. In our tests it moved some heavy elements' by next to nothing, and Bi's in Bi₂Se₃ by over half."], "caution": "Some of these results are doubtful; see the notes after them.", "values": {"sites": {"Zr1": {"Vzz_1e21_V_per_m2": -1.2, "asymmetry": 0.0, "isotope": "91Zr", "quadrupole_coupling_size_MHz": 5.12, "highest_NQR_line_MHz": 1.54}, "Zr2": {"Vzz_1e21_V_per_m2": -1.86, "asymmetry": 0.42, "isotope": "91Zr", "quadrupole_coupling_size_MHz": 7.94, "highest_NQR_line_MHz": 2.31}, "Sn": {"Vzz_1e21_V_per_m2": -10.0, "asymmetry": 0.8}, "Ge": {"Vzz_1e21_V_per_m2": 10.5, "asymmetry": 0.0, "Vzz_axis": "along c (towards a neighbouring Ge)", "isotope": "73Ge", "quadrupole_coupling_size_MHz": 49.8, "highest_NQR_line_MHz": 8.3}}}, "structure": {"cell": {"a": 8.701, "c": 5.898}, "sites": [["Zr", "4d", "1/3", "2/3", 0], ["Zr", "6g", 0.2622, 0, 0.25], ["Sn", "6g", 0.6063, 0, 0.25], ["Ge", "2b", 0, 0, 0]], "relaxed_in": "r²SCAN", "starting_structure": "a guess, made by putting other elements into another crystal's structure, and relaxing or resizing it with learned potentials"}, "ground_state": {"method": "r²SCAN", "program": "dft", "energy_above_hull_meV_per_atom": 0, "magnetic_order": "none"}, "notes_on_the_results": {"notes": ["By Löwdin's projections, Ge's p orbital along the axis of Vzz holds 0.88 electrons, and the two across it 1.07 each on average. These counts move charge from anions to cations, so they compare only between sites with like neighbours, and to about 0.03 electron. In our tests an imbalance of under 0.2 electron followed the gradient poorly.", "At Zr1, Zr2 and Sn, a coarser mesh of k-points may change the gradient by up to a quarter, or by 0.04 × 10²¹ V/m² where it is small."]}, "run_times": {"this_property": ["r²SCAN single point with electric field gradients, 2 runs (18 atoms): 15 s (324 k-points) and 21 s (704 k-points) on 16 vCPUs (AMD EPYC).", "r²SCAN single point (18 atoms, 324 k-points): 20 s on 16 vCPUs (AMD EPYC).", "Together these used 15 vCPU-minutes."]}}